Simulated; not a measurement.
{"formula": "PaCCl", "space_group": "C2/m", "property": "one free layer's structure and bands, and the energy to peel it off the crystal", "method": {"name": "r²SCAN+rVV10", "program": "dft", "known_error": "Layers with moments or a Hubbard U are all but untested against measurement, and in our tests of r²SCAN+rVV10 on others its exfoliation energies lay within the wide scatter of measurements for three crystals and 35% under the one measurement for a fourth, and of gapless layers only graphene has been compared, whose work function it put 0.3 eV too low."}, "notes": ["The layer's values leave out spin–orbit coupling.", "The free layer keeps the order of spins that it has within the crystal, and no other was tried.", "Without a Hubbard U, r²SCAN can turn an insulating oxide or halide with moments into a metal, so the real layer may have a gap.", "With f moments and little or no gap, the free layer can settle with other f orbitals filled than the crystal has, which isn't checked directly, and which probably made an exfoliation energy about 75% too large in one test.", "The shortest contact between the crystal's layers is Cl–Cl.", "The layer was relaxed with about 14 Å of vacuum between its images, keeping its symmetry, and wasn't tested for distortions or unstable vibrations. Its cell is converged to about 0.3% by its stress, with any steps made between relaxations in fixed cells.", "The space group and the ground state are the bulk crystal's, as are the sizes of the errors in the later notes, though their warnings about the method hold for the layer too.", "The remaining notes are on the crystal's structure and ground state.", "Few compounds of Pa have been made, so a missing competing phase is likelier than usual.", "A partly filled 5f shell has several states in r²SCAN, and a calculation can end in one that is up to 0.1 eV per atom above the lowest, with another gap and another ranking of the magnetic orders. In our tests, r²SCAN's volumes for metals with moments on uranium, plutonium or americium ran from 6% too small to 15% too large.", "The ground state's moments on protactinium are the spins alone, without the orbital moments that spin–orbit coupling brings. The real moments on protactinium, and their order, may be quite different, and in many such metals they vanish.", "DFT can miss strong correlation in the 5f bands of protactinium, so the real states at the Fermi level may be quite different.", "Without a U, r²SCAN+rVV10 can turn an insulating oxide or halide with moments into a metal."], "caution": "Some of these results are doubtful; see the notes after them.", "values": {"exfoliation_energy_meV_per_Å2": 16.2, "exfoliation_energy_meV_per_atom": 35, "layer_band_gap_eV": 0.0, "layer_work_function_eV": 4.06, "layer_magnetic_order": "antiferromagnetic", "layer_thickness_between_outermost_nuclei_Å": 6.37, "layer_strain_when_freed_percent": 0.0, "layer_spacing_in_the_crystal_Å": 9.21, "shortest_contact_between_layers_Å": 3.6}, "structure": {"free_layer": {"layer_group_in_its_standard_setting": "c2/m11", "cell": {"a": 3.588, "b": 4.04, "gamma": 116.36}, "columns": ["element", "x", "y", "height_Å", "moment_within_its_sphere_μB"], "atoms": [["Pa", 0.8654, 0.7308, -1.361, -0.42], ["Pa", 0.1346, 0.2692, 1.361, 0.42], ["C", 0.5803, 0.1606, -0.411, 0.01], ["C", 0.4197, 0.8394, 0.411, -0.01], ["Cl", 0.1975, 0.3949, -3.184, 0.0], ["Cl", 0.8025, 0.6051, 3.184, 0.0]], "relaxed_in": "r²SCAN+rVV10"}, "bulk_crystal": {"cell": {"a": 7.239, "b": 3.588, "c": 9.231, "beta": 94.13}, "sites": [["Pa", "4i", 0.1482, 0, 0.1477], ["C", "4i", 0.4238, 0, 0.0446], ["Cl", "4i", 0.1651, 0, 0.6552]], "relaxed_in": "r²SCAN+rVV10", "starting_structure": "a guess, made by putting other elements into another crystal's structure, and relaxing or resizing it with learned potentials"}}, "ground_state": {"method": "r²SCAN+rVV10", "program": "dft", "energy_above_hull_meV_per_atom": 0, "magnetic_order": "antiferromagnetic"}, "notes_on_the_results": {"notes": ["The layer's bands touch or nearly do, so in this method any gap is under 0.05 eV.", "Another pattern of opposed spins may be lower in the crystal.", "The remaining notes are on the crystal's structure and ground state.", "DFT often gives a metal weak moments that the real one lacks, so this one's may not be real.", "Against the structure on which the magnetic orders were first compared, the lowest one's relaxation strains the crystal by up to 1.9%."]}, "run_times": {"this_property": ["r²SCAN+rVV10 single point, 7 runs (6 atoms, spin-polarised): from 15 s (256 k-points, cell with vacuum) to 1.9 min (2,048 k-points) on 16 vCPUs, summing to 6.9 min.", "r²SCAN+rVV10 relaxation in a fixed cell, 3 runs (6 atoms, 256 k-points, spin-polarised, cell with vacuum): from 26 s (5 steps) to 41 s (4 steps) on 16 vCPUs, summing to 1.8 min.", "r²SCAN+rVV10 single point with band energies, 2 runs (6 atoms, 256 k-points, spin-polarised, cell with vacuum): 25 s (bands at 26 k-points) and 34 s (bands at 251 k-points) on 16 vCPUs (Intel Xeon).", "Together these used 2.6 vCPU-hours."]}}